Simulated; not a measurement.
{"defect": "a dangling bond on Ge, backed by two Si and one Ge", "passivant": "F", "place": "0.9 Å into the Si₀.₂₅Ge₀.₇₅ from interface 1, relaxed Si₀.₂₅Ge₀.₇₅(001) under SiO₂", "stack": "SiO₂ on relaxed Si₀.₂₅Ge₀.₇₅(001)", "series": ["one dangling bond's passivants (at H106, a dangling bond on Ge, backed by two Si and one Ge) in a stack of SiO₂ on relaxed Si₀.₂₅Ge₀.₇₅(001), by the passivant", "F on the dangling bonds in a stack of SiO₂ on relaxed Si₀.₂₅Ge₀.₇₅(001)", "F, at the dangling bond that H106 leaves in a stack of SiO₂ on relaxed Si₀.₇₅Ge₀.₂₅(001), and in stacks of the same bonding, by the channel's share of Ge"], "model": "The clean cell has 212 atoms and is 11.2 × 11.2 Å in the plane. It repeats 18 Å of Si₀.₂₅Ge₀.₇₅ and 12 Å of amorphous SiO₂, with no vacuum. In the plane the Si₀.₂₅Ge₀.₇₅ has r²SCAN's lattice constant (a = 5.611 Å). The alloy is ordered, but its atoms that bond to the film's anions are all Si, and those that bear H are Ge. Its band edges are those of a 16-atom cell of another order, which in r²SCAN lay within 0.06 eV (about 10% of the gap) of the mean of six random 64-atom ones. The film is one small, fully bonded network of about 2.2 g/cm³, which stands in for the glass. The channel's atoms with one, two and three bonds to O number 5, 2 and 1 at interface 1, and 4, 3 and 2 at interface 2. The cell has the bonds of a model of SiO₂ on relaxed Si₀.₅Ge₀.₅(001). That is one of 48 networks that were annealed by switching bonds under a model of springs, with four H atoms on chosen sorts of site. The learned potential PET-MAD relaxed the lowest, and r²SCAN chose among eight for a low energy, a clean gap, a small field in the channel and a usual density. The cell was aged until 47 anneals and pushes with PET-MAD proposed nothing that r²SCAN put 0.01 eV lower. r²SCAN then relaxed its atoms and its period. A real interface has many local structures, and this is only one. The alloy's order has two planes of pure Ge and two of half Ge in turn, which a trend with depth will follow.", "method": "Plane-wave PAW DFT in our DFT code, with waves that fade out about a cutoff of 510 eV and end at 561, the one k-point (¼, ¼, ¼) and 0.01 eV of Gaussian smearing. The meta-GGA r²SCAN and the screened hybrid HSE06 each relaxed all the atoms, at a fixed lattice. The learned potential PET-MAD, which knows no charge, relaxed 10 starts of the bare defect and 40 with the passivant, and proposed their forms. Rough neutral single points, and then the relaxed states' orbitals, suggested which charges could be stable with the Fermi level between about -1.6 and 2.5 eV on HSE06's scale below. No charge past ±4 was tried, nor past ±2 in a cell that differs from the clean one only by an O atom or an added H. r²SCAN relaxed the likeliest forms, and any that were built by rule, with the charge +1, 0 or −1 when bare and 0 with the passivant. In each charge that the passivated one held, it also relaxed any new form among the lowest two that another learned potential found from those forms and 32 or more distortions. For the passivated defect that search had two rounds, whose starts and forms are counted together, repeats included. The second had more and other distortions, and handed up to twice as many forms to r²SCAN. HSE06 relaxed the lowest of them, and further starts. Each charge's lowest state was then solved again with a free spin and a search for lower electronic states. A charge counts only if it stays at the defect, and its periodic images are removed by this study's own solution of Komsa and Pasquarello's model for layered dielectrics. The single points are only of the charges that HSE06 holds. So small a cell can't show a shallow level. A layer's band edges are calculated apart, in the same functional on a k-mesh, and lined up by the potential at its inner atoms. They are the bulk material's, and lack a thin layer's confinement, though a monolayer's are those of the lone sheet. A crystal's have r²SCAN's shift from spin–orbit coupling, which nothing else has, and a glass's lie in the tails of its bands. No energy has vibrations or temperature.", "known_errors": "Against 10 measured activation energies of H₂'s reaction with dangling bonds and of the H's loss, with zero-point terms, HSE06 was 0.35 eV off on average (16% of their size). That missed our marks, but beat predicting no change between like cases. The others' mean misses were: HISS 0.36 eV (17%), r²SCAN 0.39 eV (18%). At the Si and Ge of a channel, its barriers counted from H₂ in the gas were on average 0.33 eV too low (21%), and its energies to free an H atom 0.48 eV too high (18%). Some of the measured barriers count from H₂ dissolved in the oxide, which could move that first error by 0.1 eV (6%) either way. Those are all in Si, SiGe, SiC or SiO₂, and no other material's, passivant's or step's energy was checked. r²SCAN's anharmonic X–H stretches were on average 2.6% from 12 measured ones, some of them on free surfaces. That failed our check, as it did no better between like cases than predicting no change. Against 10 measured levels of dangling bonds at Si and SiC under SiO₂, HSE06 was 0.58 eV off on average (28% of the gap). That failed our check, as it did no better between like cases than predicting no change. On Si its +1/0 levels were on average 0.31 eV too low (28%), and its 0/−1 levels 0.13 eV too high (12%). On SiC those of a C adatom over a second-layer C, which may not be the measured centre, were 2.01 eV too high (62%). Against 46 measured levels of main-group defects in bulk crystals, placed in the middle of such stacks' channels, HSE06 gave a value for 43, and was 0.13 eV off on average (7% of the gap). That missed our marks, but beat predicting no change between like cases. Against 24 measured levels of transition metals placed likewise, HSE06 was 0.18 eV off on average (13% of the gap). That passed our check. Against 9 measured levels in insulators, which are less surely assigned, HSE06 gave a value for 7, and was 0.54 eV off on average (8% of the insulator's calculated gap), mostly too low. That missed our marks, but beat predicting no change between like cases. Against 36 measured valence offsets at insulators, HSE06 was 0.73 eV off on average (36% of their size), mostly too low. That missed our marks, but beat predicting no change between like cases. HSE06's isotropic hyperfine couplings were a median of 22% from 9 measured ones. That missed our marks, but beat predicting no change between like cases. This stack's HSE06 barrier for electrons from Si₀.₂₅Ge₀.₇₅ into amorphous SiO₂, as a mean over its interfaces, is 0.81 eV (26%) under one laboratory's measurement. A 4×4 k-mesh moved r²SCAN's formation energies of seven defects by up to 0.03 eV (about 1%) in a stack on Si that is 12 Å wide, and a Si vacancy's by 0.18 eV (about 5%) in one of 11 Å. The search for forms had one round unless the method says two, and it can miss a lower one, above all in a glass. After one round, a harder search put some charge over 0.1 eV lower in r²SCAN in 18 of 70 random defects, by 0.55 eV on average (19% of those formation energies) and up to 1.3. After two, a third round did so in 8 of 50 others, by 0.47 eV on average (23% of those formation energies) and up to 1.0. A state with fewer than two unpaired electrons had our DFT code's light search for lower electronic states, and its standard one lowered none of 180 such states. In 139 defects, VASP's r²SCAN levels on the same structures differed by 0.02 eV on average (0.8% of the first layer's HSE06 gap). In 73 cases drawn at random, a wider search from another seed found a passivated form over 0.1 eV lower in r²SCAN for 21, by up to 3.44 eV (74% of its binding energy). In 69 cases, VASP's r²SCAN binding energy on the same structures differed by 0.03 eV on average (0.5%).", "notes": ["The stack was built round an H atom at this site, so a larger passivant may have less room than one that was there as the insulator grew.", "In each charge the search preferred forms in which the passivant stays as a cap on that atom. One with other bonds can be lower.", "The lone interstitial: In HSE06's charge +1 it brings the new bonds Ge53–F213 and Ge63–F213. In HSE06's charge −1 it brings the new bond Si68–F213.", "Bare: At a level outside the gap of Si₀.₂₅Ge₀.₇₅, one of the two charges would in time give its carrier to those bands. It stays at the defect here, since this thin cell's gap is wider or its own atoms hold it.", "With the passivant: No other charge was run, as no form had an orbital at the defect that could take one in that range. This cell can't show a shallow level."], "conventions": "Edges, levels and orbitals count from each functional's own valence edge of Si₀.₂₅Ge₀.₇₅, where that layer comes nearest to the bare defect, though a lone interstitial inside that layer counts from the edge at its own place. A built-in field makes that edge vary with depth, which moves any energy that changes the charge. A binding energy is what it takes to remove the passivant, and a reaction energy is negative where passivation gives energy off. An energy at an edge or at mid-gap has the Fermi level there in Si₀.₂₅Ge₀.₇₅, and each defect in its lowest held charge. Atoms keep their numbers in the clean stack, added ones follow those, and z runs across the layers. Each near atom is at its periodic image nearest the defect, so a bond may cross the cell's edge. An IAO charge is an atom's charge in our DFT code's intrinsic atomic orbitals.", "band_edges_eV": {"HSE06": {"Si₀.₂₅Ge₀.₇₅": {"valence": 0.0, "conduction": 0.83}, "amorphous SiO₂": {"valence": -4.35, "conduction": 3.12}}, "HISS": {"Si₀.₂₅Ge₀.₇₅": {"valence": 0.0, "conduction": 1.11}, "amorphous SiO₂": {"valence": -4.92, "conduction": 3.62}}, "TASK": {"Si₀.₂₅Ge₀.₇₅": {"valence": 0.0, "conduction": 0.82}, "amorphous SiO₂": {"valence": -4.1, "conduction": 4.4}}, "r²SCAN": {"Si₀.₂₅Ge₀.₇₅": {"valence": 0.0, "conduction": 0.48}, "amorphous SiO₂": {"valence": -3.72, "conduction": 2.64}}, "G₀W₀ from HSE06, in the bulk crystal, on HSE06's scale, with no like correction to the defect's levels": {"known_error": "G₀W₀'s edges aren't shown to be better than the hybrids'. It has no vertex terms or vibrations, its gap of Si is 1.41 eV, or 26% over the 1.12 measured at room temperature, and a start from r²SCAN made seven crystals' gaps 6 to 15% narrower.", "Si₀.₂₅Ge₀.₇₅": {"valence": -0.53, "conduction": 0.48}}}, "binding_energy_eV": {"against a free F atom": {"with both in charge 0": {"HSE06": 4.85, "HISS": 4.94, "r²SCAN": 5.03}, "at the valence edge": {"HSE06": 4.85, "HISS": 4.94, "r²SCAN": 5.03}, "at mid-gap": {"HSE06": 4.66, "HISS": 4.88, "r²SCAN": 4.8}, "at the conduction edge": {"HSE06": 4.24, "HISS": 4.33, "r²SCAN": 4.57}}, "against interstitial F, as found at one place 8.6 Å into the Si₀.₂₅Ge₀.₇₅": {"at the valence edge, where HSE06 gives that the charge +1": {"HSE06": 2.36, "r²SCAN": 2.28}, "at mid-gap, where HSE06 gives that the charge −1": {"HSE06": 1.98, "r²SCAN": 1.82}, "at the conduction edge, where HSE06 gives that the charge −1": {"HSE06": 1.14, "r²SCAN": 1.35}}}, "reaction_energy_at_mid-gap_eV": {"exchanging atoms with F₂ molecules": {"HSE06": -3.88, "HISS": -4.23, "r²SCAN": -3.95}, "from HF, giving off 1/2 H₂": {"HSE06": -0.97, "HISS": -1.19, "r²SCAN": -1.13}}, "effect on the gap of Si₀.₂₅Ge₀.₇₅": {"bare, it has a deep level in the gap; with the passivant, it is neutral across the gap": ["HSE06", "HISS", "r²SCAN"]}, "lowest_held_charges_as_the_Fermi_level_rises_through_that_gap": {"bare": {"HSE06": ["0", "−1"], "HISS": ["0", "−1"], "TASK": ["0", "−1"], "r²SCAN": ["0", "−1"]}, "passivated": {"HSE06": ["0"], "HISS": ["0"], "r²SCAN": ["0"]}}, "charge_transition_levels_eV": {"bare": {"+1/0": {"HSE06": -0.44, "HISS": -0.37, "TASK": -0.68}, "0/−1": {"HSE06": 0.22, "HISS": 0.5, "TASK": 0.06, "r²SCAN": 0.01}}, "passivated": "No deep level was found."}, "agreement_of_the_functionals": {"spread_of_the_binding_energy_at_mid-gap": "0.22 eV, or 5% of HSE06's binding energy", "all_give_the_reaction_with_the_elements_one_sign": true, "all_give_one_effect_on_the_gap": true}, "bare_at_mid-gap_in_HSE06": [{"charge": "−1", "net_spin_moment_mu_B": 0, "atoms": [{"atom": "Ge102", "bonds_angstrom": {"Si105": 2.449, "Si94": 2.455, "Ge91": 2.536}, "bond_angles_degrees": [95.0, 96.8, 103.3], "iao_charge": -0.31, "iao_charge_in_the_clean_stack": -0.05}], "largest_move_of_a_host_atom_angstrom": {"within 5 Å": 0.46, "beyond": 0.05}, "localised_orbitals": [{"eV": -0.25, "spin": "both", "filling": 1.0, "share_on_the_near_atoms": 0.53, "largest_shares": {"Ge102": 0.3, "Si94": 0.07}}], "included_correction_for_periodic_images_eV": 0.04}], "passivated_in_HSE06": [{"charge": "0", "net_spin_moment_mu_B": 0, "atoms": [{"atom": "F213", "bonds_angstrom": {"Ge102": 1.77}, "iao_charge": -0.54}, {"atom": "Ge102", "bonds_angstrom": {"F213": 1.77, "Si105": 2.414, "Si94": 2.426, "Ge91": 2.493}, "bond_angles_degrees": [102.0, 102.4, 107.1, 110.1, 115.1, 118.9], "iao_charge": 0.43, "iao_charge_in_the_clean_stack": -0.05}], "new_bonds_angstrom": {"Ge102–F213": 1.77}, "largest_move_of_a_host_atom_angstrom": {"within 5 Å": 0.08, "beyond": 0.03}, "included_correction_for_periodic_images_eV": 0.0, "near_atoms_angstrom": {"F213": [0.59, -0.61, 0.24], "Ge102": [-0.59, 0.61, -0.24], "Si94": [-2.05, -0.64, -1.71], "Ge91": [0.79, 2.21, -1.56], "Si105": [-1.57, 1.86, 1.58], "O158": [1.65, 1.58, 1.97], "O212": [-2.06, -2.73, 0.63], "O209": [-0.51, 2.97, 2.13], "Ge86": [-0.61, -2.05, -3.05], "O143": [-2.67, 2.61, 0.67], "O155": [3.07, -0.59, 2.22], "O150": [-2.32, 1.2, 2.86], "Si101": [-3.26, -2.09, -0.33], "Si133": [3.14, 0.99, 2.08], "Si97": [2.8, -2.76, -0.54], "Ge89": [0.86, -3.51, -1.73], "O195": [2.63, -2.82, 1.11], "Si90": [3.65, -0.77, -1.64], "O178": [-0.5, -3.03, 2.8]}}], "run_times": ["r²SCAN relaxation in our DFT code, 23 runs (211 to 213 atoms): 55 to 413 s each on 16 vCPUs (AMD EPYC, AMD EPYC 9R45, Intel Xeon, Intel Xeon 6975P-C).", "search of the defect's forms with the learned potential PET-MAD, 5 runs (211 to 213 atoms): 124 to 275 s each on 16 vCPUs (AMD EPYC).", "r²SCAN single point with a search for lower states in our DFT code, 8 runs (211 to 213 atoms): 135 to 309 s each on 16 vCPUs (AMD EPYC, Intel Xeon).", "r²SCAN rough single points on the proposed forms in our DFT code, 6 runs (211 to 213 atoms): 78 to 163 s each on 16 vCPUs (AMD EPYC, Intel Xeon, Intel Xeon 6975P-C).", "HSE06 relaxation in our DFT code, 6 runs (211 to 213 atoms): 237 to 1,105 s each on 16 vCPUs (AMD EPYC, Intel Xeon).", "HSE06 single point with a search for lower states in our DFT code, 2 runs (211 to 212 atoms): 38 to 40 s each on one H200.", "HSE06 relaxation in our DFT code (211 atoms): 30 s on one H200.", "HSE06 single point with a search for lower states in our DFT code, 5 runs (211 to 213 atoms): 38 to 43 s each on one H100.", "HISS single point with a search for lower states in our DFT code, 3 runs (211 to 212 atoms): 62 to 76 s each on one H100.", "HISS single point with a search for lower states in our DFT code (211 atoms): 64 s on one H200.", "TASK single point with a search for lower states in our DFT code, 4 runs (211 to 212 atoms): 130 to 435 s each on 16 vCPUs (AMD EPYC).", "relaxations with a learned potential, and not DFT, 8 runs (212 to 213 atoms): 5 to 11 s each on one shared H100.", "HSE06 single point with a search for lower states in our DFT code (212 atoms): 1,132 s on 32 vCPUs (AMD EPYC 9755).", "HISS single point with a search for lower states in our DFT code (212 atoms): 830 s on 32 vCPUs (AMD EPYC).", "HSE06 relaxation in our DFT code, 2 runs (213 atoms): 580 to 602 s each on 32 vCPUs (AMD EPYC)."]}